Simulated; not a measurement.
{"formula": "PbO2", "space_group": "P4_2/mnm", "property": "lattice thermal conductivity", "of": {"temperature_K": 600}, "method": {"name": "the phonons' Boltzmann equation with three-phonon, four-phonon and isotope scattering but none by electrons, and wave-like tunnelling between branches, on forces from r²SCAN", "program": "The DFT code, phono3py 4.13 and FourPhonon 1.3, with our own scripts for the force constants", "known_error": "In our test of r²SCAN near 300 K on 7 crystals with such strongly damped phonons, it was typically a factor of 1.4 from the measured value, and mostly too low. None of those was a metal or a magnet, or held hydrogen."}, "notes": ["The conductivity is a mean over directions, for the perfect lattice as it is at 0 K, whether or not that survives to this temperature.", "The force constants were fitted to the forces in 108 randomly displaced supercells, without the long-range forces of Born charges, which need a gap.", "In r²SCAN the crystal has no gap, or one of under 0.1 eV. Heat that electrons carry, which is most of a good metal's, is left out, and so is their scattering of phonons. In our test, InAs, InSb and black phosphorus, whose calculated gaps are under 0.1 eV, came within 13% of their measured conductivities. Cu, TiC and θ-TaN came within 15% of the lattice's part in published calculations that have that scattering, but W was 4 times as high. Al was about 2 to 3.5 times as high as published even without it. TiN, HfN, TaC and NbC, which were checked for their high values, were 4 to 9 times as high as published lattice parts.", "The strongest bonds set the cubic forces' share, which says little of a loosely held atom.", "The carriers' medians are weighted by the heat that each mode carries, and that of the free path needn't be the product of the other two. These medians follow whichever modes still carry the heat, so more scattering can raise them.", "Branches are counted from the lowest at each wavevector.", "The phonons' mesh has 2,057 wavevectors, and a listed mode's share of the heat is that of all its equivalent wavevectors together. The modes nearest Γ also stand for the longer waves that the mesh misses, so their shares, and those of the lowest frequencies, depend on the mesh. The four-phonon rates are sampled at random, so the lifetime and share of a mode that is scattered mostly that way can be far off.", "Tunnelling between branches is in the conductivity, and is left out of the shares of the heat and of the medians.", "The heat capacity and the diffusivity too are the vibrations' alone.", "The supercells' electrons are smeared by 0.2 eV, which weakens any anomaly that comes from the Fermi surface.", "Wavevectors q are in the reciprocal axes of the conventional cell.", "The vibrations are calculated without spin–orbit coupling, which can shift them with such heavy atoms."], "caution": "Some of these results are doubtful; see the notes after them.", "structure": {"cell": {"a": 4.987, "c": 3.403}, "sites": [["Pb", "2a", 0, 0, 0], ["O", "4f", 0.3073, 0.3073, 0]], "relaxed_in": "r²SCAN", "starting_structure": "a calculated one from the Open Quantum Materials Database"}, "values": {"conductivity_W_per_m_K": 5.8, "conductivity_by_axis_W_per_m_K": {"a": 5.4, "b": 5.4, "c": 6.4}, "isotopically_pure_conductivity_W_per_m_K": 5.8, "conductivity_in_100_nm_grains_W_per_m_K": 4.7, "conductivity_by_axis_within_one_100_nm_grain_W_per_m_K": {"a": 4.4, "b": 4.4, "c": 5.2}, "frequency_below_which_heat_is_carried_in_100_nm_grains_cm-1": {"50%": 78, "90%": 231}, "percent_of_heat_by_the_lowest_three_branches_in_100_nm_grains": 62, "lattice_thermal_diffusivity_mm2_per_s": 2.1, "isochoric_heat_capacity_MJ_per_m3_K": 2.78, "heat_carriers": {"median_free_path_nm": 12, "median_speed_km_per_s": 2.6, "median_lifetime_ps": 5.0, "percent_of_heat_capacity_that_carries_half_the_heat": 3.4}, "frequency_below_which_heat_is_carried_cm-1": {"50%": 67, "90%": 195}, "percent_of_heat_by_frequency_cm-1": {"0 to 50": 34, "50 to 100": 36, "100 to 150": 13, "150 to 200": 7, "200 to 250": 2, "250 to 300": 0, "300 to 350": 0, "350 to 400": 1, "400 to 450": 3, "over 450": 3}, "percent_of_heat_by_branch": {"1": 28, "2": 27, "3": 14, "4": 8, "5": 6, "6": 3, "7 to 18": 15}, "modes_that_carry_the_most_heat": [{"branch": 1, "at": "q = (1/11, 0, 0)", "equivalent_wavevectors": 4, "frequency_cm-1": 14, "speed_km_per_s": 2.3, "lifetime_ps": 130, "percent_of_heat": 2.3}, {"branch": 3, "at": "q = (0, 0, 1/17)", "equivalent_wavevectors": 2, "frequency_cm-1": 32, "speed_km_per_s": 5.5, "lifetime_ps": 45, "percent_of_heat": 2.1}, {"branch": 2, "at": "q = (1/11, 0, 1/17)", "equivalent_wavevectors": 8, "frequency_cm-1": 26, "speed_km_per_s": 3.4, "lifetime_ps": 23, "percent_of_heat": 1.4}, {"branch": 1, "at": "q = (1/11, 0, 1/17)", "equivalent_wavevectors": 8, "frequency_cm-1": 16, "speed_km_per_s": 1.9, "lifetime_ps": 64, "percent_of_heat": 1.3}, {"branch": 3, "at": "q = (1/11, 0, 1/17)", "equivalent_wavevectors": 8, "frequency_cm-1": 41, "speed_km_per_s": 5.0, "lifetime_ps": 9.4, "percent_of_heat": 1.3}, {"branch": 2, "at": "q = (2/11, 1/11, 1/17)", "equivalent_wavevectors": 16, "frequency_cm-1": 41, "speed_km_per_s": 3.3, "lifetime_ps": 15, "percent_of_heat": 1.3}, {"branch": 3, "at": "q = (1/11, 0, 0)", "equivalent_wavevectors": 4, "frequency_cm-1": 24, "speed_km_per_s": 4.0, "lifetime_ps": 23, "percent_of_heat": 1.2}, {"branch": 2, "at": "q = (1/11, 0, 0)", "equivalent_wavevectors": 4, "frequency_cm-1": 23, "speed_km_per_s": 3.8, "lifetime_ps": 26, "percent_of_heat": 1.2}], "heat_capacity_weighted_anharmonic_linewidth_percent_of_frequency": 4.8, "cubic_forces_at_classical_thermal_displacements_percent_of_harmonic": 23, "four_phonon_percent_of_heat_carrying_phonons_scattering": 19, "tunnelling_percent_of_conductivity": 6}, "ground_state": {"method": "r²SCAN", "program": "dft", "energy_above_hull_meV_per_atom": 0, "magnetic_order": "none"}, "notes_on_the_results": {"notes": ["The conductivity would be 30% higher without four-phonon scattering, and unchanged in the relaxation-time approximation.", "Our own correction for the longest sound waves, which phono3py's mesh samples poorly, gives 6% of the conductivity.", "The grains' walls are taken to scatter every phonon. The conductivity in grains includes 0.34 W/(m K) of tunnelling, which was calculated again with the walls' scattering added to the modes' widths. The values by axis within one grain include tunnelling.", "Tunnelling isn't calculated again for the mean values without four-phonon scattering and with one isotope of each element, but is held at 0.34 W/(m K).", "By the fitted force constants, the lowest optical mode at Γ is 49 cm⁻¹, moving the atoms mostly perpendicular to c, with 100% of its kinetic energy on O; and the lowest mode of the waves that double the cell, at M, is 45 cm⁻¹, moving the atoms mostly perpendicular to c, with 94% of its kinetic energy on Pb. A mode can be low because its atoms are heavy, so these shares needn't show which atom is held most loosely. But a separate calculation by frozen waves gave 35 cm⁻¹ for the lowest optical mode at Γ. So at least one of the two calculations is off there, and the conductivity may be too.", "At 600 K its phonons are strongly damped. Heat then also shifts their frequencies, which is left out, and can change the value by a third or more.", "A separate calculation of its harmonic spectrum, by frozen waves, found no imaginary mode at its own wavevectors.", "The remaining notes are on the crystal's structure and ground state.", "The crystal's relaxation began in space group Pnnm with 6 atoms in the primitive cell, and ended within 0.03 Å of the higher symmetry of space group P4_2/mnm.", "The ground state's bands, in r²SCAN, touch or overlap only slightly, and that functional can close a real gap."]}, "run_times": {"this_property": ["Drawing of randomly displaced supercells: 1 s on 4 vCPUs (AMD EPYC).", "r²SCAN single point, 92 runs: from 7 s (18 atoms, 80 k-points) to 21 s (30 atoms, 64 k-points) on 16 vCPUs (AMD EPYC), summing to 20 min.", "r²SCAN single point, 20 runs (18 atoms): from 19 s (60 k-points) to 24 s (4×4×4 k-mesh) on 4 vCPUs (AMD EPYC), summing to 6.9 min.", "phono3py and FourPhonon, phonon Boltzmann transport with three-phonon scattering and randomly sampled four-phonon processes, after a fit of force constants to given forces (6 atoms, 2,057 three-phonon q-points): 4.0 min on 16 vCPUs (AMD EPYC).", "Together these used 6.9 vCPU-hours."]}}